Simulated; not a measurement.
{"material": "amorphous SiO₂/largely crystalline HfO₂ with an oxide layer of 50% Cs and 50% Nb", "family": "dipole layers between amorphous silica and largely crystalline hafnia", "design": {"dopant": "Cs", "codopant": "Nb", "share": 50}, "added_cations_1e14_per_cm2": {"Cs": 3.63, "Nb": 3.63}, "method": "Learned potentials made this structure. NEP89 quenched the two films, and PET-MAD relaxed them, and then, with every mass set to 25 u, melted the middle of the stack at 5000 K, held it at 3200 K for 4.5 ps, cooled it to 1400 K in 9 ps and then to 100 K, and relaxed it. r²SCAN at 500 eV (PAW, Γ point, dipole correction) then relaxed it for up to 12 steps, towards 0.12 eV/Å. Atoms tagged 0 stayed where the potentials put them, and those tagged 2 moved as one body. The undoped stacks' and crystalline oxides' values were calculated beforehand in the DFT code, with the same PAW files. A threshold shift is the vacuum step of a blank, which is the same stack with a layer of HfO₂, less this stack's.", "check_against_measurements": "This method missed its check: for six elements, differences between mean shifts were 0.32 V off, where 0.25 was allowed and predicting no change gives 0.44. That supports a large change's direction, and not its size. The other quantities are unchecked. No measured shift was compared for Cs. No measured shift was compared for Nb.", "limits": "There is no silicon channel, gate metal or fixed charge, and the layer was put at the interface by hand. The potentials have no explicit long-range electrostatics. PET-MAD's energies favour large dipoles more than r²SCAN's do, so it probably exaggerates differences between layers. The slab's free faces can set its gap. The melt's height is fixed by an assumed volume for each oxide, which the added thickness mostly repeats.", "note": "This is one small glass. Its step scatters from glass to glass by 0.6 to 1.2 V, depending on the layer, so only the mean of many is a prediction. A state's shares are as the DFT code divides it among the atoms, and another division would give other shares.", "zero_of_the_shifts": "The blank only adds HfO₂ to HfO₂, which should shift nothing, yet its vacuum step lies 0.26 ± 0.05 V from that of the stack with no layer, for an unknown cause. So the zero of these shifts is unsure by about that much, and those from the blank were mostly more negative than the measured ones.", "threshold_shift_of_all_cells_V": {"mean": -1.12, "standard_error": 0.103, "cells": 126, "mean_from_the_stack_with_no_layer": -0.86}, "r2SCAN": {"vacuum_step_hafnia_less_silica_eV": 1.054, "slab_gap_eV": 3.115, "highest_filled_state_shares": {"O": 0.95, "Si": 0.0, "Hf": 0.05, "Nb": 0.0, "Cs": 0.0}, "lowest_empty_state_shares": {"O": 0.68, "Si": 0.29, "Hf": 0.0, "Nb": 0.0, "Cs": 0.02}, "threshold_shift_V": -2.406, "largest_force_left_eV_per_angstrom": 0.092, "dopants": {"Cs": {"effective_coordination_number": 5.87, "oxygen_bond_angstrom": 3.16, "share_of_its_oxygens_on_Si": 0.18, "share_of_its_oxygens_on_Hf": 0.59}, "Nb": {"effective_coordination_number": 4.58, "oxygen_bond_angstrom": 1.901, "share_of_its_oxygens_on_Si": 0.0, "share_of_its_oxygens_on_Hf": 0.71}}, "Si_O_Si_bridges": 48, "oxygens_on_one_Si": 0, "O_O_bonds": 0}, "structure_from_the_learned_potentials": {"cell_angstrom": [10.5, 10.5, 30.0], "elements": "O O O O Si O O Si O Si O Si O O O O O Si Si O O Si Si Si O Si O O O Si O O O Si Si O O O Si O Si O O Si O Si O O Si O O O O O Si O O O O O O Si O Si Si O O O Si O O Si O O Hf O O O O O Hf O Hf Hf O O O Hf Hf O Hf Hf O O Hf Hf O O O O O O O O O Hf O O Hf Hf O O O O O O O Hf O O O Hf Hf Hf O Hf Hf O O O Hf O O O Hf O O O Hf O Hf O Hf O O Nb Nb Nb Nb Cs O O O O Cs O O Cs Cs O O O O O", "tags": "11101010110011101010101001111111010100000111000000000001100111001111000111221212221211212222211111112212122121221211212111211122221221122111212211111111111111111111", "positions_angstrom": [[2.38, 5.845, 11.471], [7.711, 8.405, 9.564], [9.866, 2.5, 11.978], [5.884, 2.443, 5.503], [0.718, 1.767, 11.481], [0.564, 1.267, 5.418], [7.227, 1.775, 11.981], [8.22, 1.629, 8.303], [8.673, 6.03, 9.467], [3.612, 5.343, 10.513], [4.979, 0.571, 7.269], [3.121, 4.092, 7.686], [6.521, 9.686, 11.65], [0.477, 9.42, 9.722], [0.944, 8.069, 11.926], [8.508, 2.124, 5.264], [9.096, 9.328, 11.617], [9.2, 8.319, 5.88], [1.404, 8.298, 8.988], [8.0, 7.351, 5.274], [5.769, 0.956, 9.839], [5.835, 0.018, 8.522], [7.718, 8.613, 11.171], [1.862, 1.843, 8.781], [3.276, 1.653, 5.634], [4.299, 7.818, 9.065], [8.474, 2.147, 9.798], [3.127, 4.953, 9.043], [10.143, 5.79, 11.652], [0.968, 6.605, 11.194], [8.011, 4.302, 11.392], [0.891, 6.871, 9.59], [7.012, 6.582, 7.552], [8.608, 5.786, 11.076], [3.934, 6.487, 6.173], [2.919, 8.522, 9.538], [9.583, 1.3, 7.5], [5.411, 6.386, 5.479], [4.66, 1.943, 6.453], [0.157, 7.94, 5.231], [6.974, 6.236, 5.95], [0.743, 0.231, 12.026], [3.198, 1.898, 9.743], [8.388, 2.711, 11.309], [1.915, 0.639, 7.689], [9.534, 1.0, 5.897], [1.792, 3.168, 7.818], [2.84, 7.321, 5.314], [8.152, 7.243, 8.512], [7.395, 0.229, 8.115], [2.162, 9.77, 5.428], [4.149, 7.168, 7.615], [7.429, 4.682, 5.632], [3.195, 5.057, 6.398], [1.643, 8.293, 5.811], [4.618, 1.371, 11.992], [4.609, 6.649, 10.228], [9.048, 9.944, 5.629], [7.467, 2.858, 7.545], [7.72, 7.044, 11.711], [4.168, 3.96, 11.212], [6.061, 0.791, 11.413], [4.41, 3.12, 7.542], [1.981, 0.748, 6.043], [3.572, 2.414, 11.247], [0.672, 1.792, 9.862], [5.356, 9.028, 8.92], [2.116, 2.428, 12.034], [7.337, 3.072, 5.937], [9.196, 7.953, 7.483], [1.437, 8.235, 7.408], [0.184, 9.382, 11.329], [7.592, 7.332, 17.446], [0.509, 8.642, 21.019], [2.239, 0.522, 24.341], [0.487, 6.921, 24.765], [5.37, 0.558, 18.644], [2.243, 9.769, 22.757], [7.371, 0.647, 20.609], [5.74, 9.776, 22.753], [9.238, 0.523, 24.339], [5.74, 7.249, 22.954], [9.209, 10.03, 20.609], [5.739, 0.526, 24.337], [2.22, 6.182, 19.15], [9.353, 3.446, 19.16], [5.739, 1.999, 22.947], [9.284, 4.82, 20.657], [7.49, 8.363, 23.237], [7.49, 4.481, 24.71], [5.739, 5.776, 24.342], [0.491, 3.108, 23.239], [3.991, 4.48, 24.713], [0.489, 5.906, 20.899], [5.671, 9.983, 20.554], [0.503, 2.085, 19.611], [5.748, 3.204, 19.204], [3.995, 0.662, 20.775], [5.836, 9.271, 16.076], [0.485, 3.386, 21.161], [0.489, 4.478, 24.71], [9.24, 7.244, 22.944], [0.662, 7.676, 17.309], [7.492, 6.923, 24.764], [7.486, 8.612, 21.09], [7.49, 3.113, 23.236], [2.239, 7.242, 22.951], [7.614, 2.419, 17.29], [3.988, 8.361, 23.241], [3.861, 2.131, 19.275], [7.49, 9.731, 24.712], [0.488, 9.728, 24.707], [7.546, 3.405, 21.061], [2.24, 1.992, 22.949], [7.506, 5.949, 20.885], [9.353, 0.943, 19.076], [3.987, 6.921, 24.769], [5.731, 4.68, 20.626], [9.241, 1.995, 22.949], [2.137, 3.404, 19.155], [3.962, 3.376, 21.057], [0.501, 7.378, 19.359], [3.989, 3.112, 23.239], [4.029, 7.287, 19.392], [9.121, 8.634, 19.197], [2.249, 10.008, 20.605], [2.239, 5.772, 24.342], [5.739, 4.527, 22.755], [3.989, 1.672, 24.765], [3.991, 9.73, 24.714], [2.243, 4.79, 20.636], [7.488, 1.673, 24.762], [9.237, 9.772, 22.754], [0.478, 0.645, 21.016], [4.704, 0.455, 16.745], [9.24, 4.521, 22.753], [0.489, 1.67, 24.768], [2.358, 8.683, 19.085], [7.654, 2.232, 19.326], [5.839, 8.498, 19.206], [9.239, 5.774, 24.336], [8.688, 2.616, 14.676], [0.49, 8.358, 23.236], [2.242, 4.52, 22.758], [3.041, 9.92, 16.291], [7.712, 1.536, 15.684], [7.506, 7.317, 19.467], [2.397, 8.11, 16.637], [7.548, 8.63, 16.099], [5.276, 4.698, 16.492], [2.097, 0.901, 19.073], [4.032, 5.863, 20.864], [3.822, 2.148, 17.208], [9.227, 6.192, 19.111], [1.097, 1.348, 15.464], [8.582, 10.322, 15.897], [7.7, 7.668, 14.637], [4.609, 8.01, 13.51], [9.625, 5.343, 16.174], [5.874, 1.373, 15.296], [5.843, 6.051, 19.092], [3.891, 7.224, 17.322], [3.999, 8.62, 21.075], [2.29, 7.419, 15.014]]}, "structure_after_r2SCAN": {"cell_angstrom": [10.5, 10.5, 30.0], "elements": "O O O O Si O O Si O Si O Si O O O O O Si Si O O Si Si Si O Si O O O Si O O O Si Si O O O Si O Si O O Si O Si O O Si O O O O O Si O O O O O O Si O Si Si O O O Si O O Si O O Hf O O O O O Hf O Hf Hf O O O Hf Hf O Hf Hf O O Hf Hf O O O O O O O O O Hf O O Hf Hf O O O O O O O Hf O O O Hf Hf Hf O Hf Hf O O O Hf O O O Hf O O O Hf O Hf O Hf O O Nb Nb Nb Nb Cs O O O O Cs O O Cs Cs O O O O O", "tags": "11101010110011101010101001111111010100000111000000000001100111001111000111221212221211212222211111112212122121221211212111211122221221122111212211111111111111111111", "positions_angstrom": [[2.385, 5.823, 11.459], [7.689, 8.375, 9.58], [9.842, 2.433, 12.0], [5.884, 2.443, 5.503], [0.712, 1.743, 11.482], [0.564, 1.267, 5.418], [7.199, 1.739, 11.957], [8.22, 1.629, 8.303], [8.681, 6.021, 9.445], [3.629, 5.33, 10.516], [4.979, 0.571, 7.269], [3.121, 4.092, 7.686], [6.482, 9.661, 11.606], [0.433, 9.376, 9.694], [0.912, 8.033, 11.883], [8.508, 2.124, 5.264], [9.067, 9.32, 11.612], [9.2, 8.319, 5.88], [1.399, 8.276, 8.991], [8.0, 7.351, 5.274], [5.756, 0.963, 9.821], [5.835, 0.018, 8.522], [7.686, 8.575, 11.203], [1.862, 1.843, 8.781], [3.276, 1.653, 5.634], [4.298, 7.813, 9.073], [8.472, 2.121, 9.8], [3.137, 4.946, 9.04], [10.158, 5.726, 11.601], [0.968, 6.563, 11.167], [8.013, 4.269, 11.34], [0.913, 6.831, 9.558], [7.012, 6.582, 7.552], [8.613, 5.75, 11.055], [3.934, 6.487, 6.173], [2.914, 8.518, 9.541], [9.583, 1.3, 7.5], [5.411, 6.386, 5.479], [4.66, 1.943, 6.453], [0.157, 7.94, 5.231], [6.974, 6.236, 5.95], [0.767, 0.19, 11.966], [3.198, 1.893, 9.729], [8.371, 2.68, 11.325], [1.915, 0.639, 7.689], [9.534, 1.0, 5.897], [1.792, 3.168, 7.818], [2.84, 7.321, 5.314], [8.152, 7.243, 8.512], [7.395, 0.229, 8.115], [2.162, 9.77, 5.428], [4.149, 7.168, 7.615], [7.429, 4.682, 5.632], [3.195, 5.057, 6.398], [1.643, 8.293, 5.811], [4.591, 1.325, 11.963], [4.615, 6.638, 10.211], [9.048, 9.944, 5.629], [7.467, 2.858, 7.545], [7.765, 7.005, 11.72], [4.176, 3.935, 11.191], [6.043, 0.759, 11.394], [4.41, 3.12, 7.542], [1.981, 0.748, 6.043], [3.561, 2.399, 11.246], [0.67, 1.8, 9.856], [5.345, 9.028, 8.9], [2.104, 2.423, 12.01], [7.337, 3.072, 5.937], [9.196, 7.953, 7.483], [1.437, 8.235, 7.408], [0.148, 9.353, 11.308], [6.859, 8.115, 17.361], [-0.201, 9.409, 20.962], [1.536, 1.29, 24.295], [-0.216, 7.689, 24.72], [4.484, 1.205, 18.555], [1.54, 10.537, 22.711], [6.64, 1.394, 20.466], [5.037, 10.544, 22.708], [8.535, 1.292, 24.293], [5.037, 8.018, 22.908], [8.506, 10.777, 20.562], [5.036, 1.294, 24.292], [1.523, 6.916, 19.096], [8.672, 4.204, 19.097], [5.036, 2.768, 22.902], [8.576, 5.582, 20.615], [6.788, 9.131, 23.191], [6.787, 5.249, 24.664], [5.036, 6.544, 24.296], [-0.212, 3.877, 23.193], [3.288, 5.248, 24.668], [-0.222, 6.68, 20.839], [4.939, 10.735, 20.511], [-0.192, 2.842, 19.627], [5.052, 3.901, 19.131], [3.279, 1.429, 20.758], [4.98, 10.0, 15.968], [-0.228, 4.177, 21.125], [-0.213, 5.247, 24.665], [8.537, 8.012, 22.899], [-0.064, 8.363, 17.246], [6.79, 7.691, 24.718], [6.793, 9.375, 21.032], [6.787, 3.881, 23.191], [1.537, 8.01, 22.905], [6.937, 3.089, 17.185], [3.285, 9.129, 23.195], [3.145, 2.86, 19.238], [6.787, 10.499, 24.666], [-0.215, 10.496, 24.662], [6.855, 4.167, 20.986], [1.537, 2.76, 22.904], [6.797, 6.725, 20.848], [8.686, 1.69, 19.024], [3.284, 7.69, 24.723], [5.027, 5.407, 20.568], [8.538, 2.763, 22.904], [1.432, 4.139, 19.137], [3.271, 4.136, 20.992], [-0.208, 8.124, 19.32], [3.286, 3.88, 23.193], [3.335, 8.027, 19.357], [8.426, 9.379, 19.149], [1.538, 10.746, 20.567], [1.536, 6.54, 24.297], [5.036, 5.296, 22.71], [3.286, 2.44, 24.719], [3.288, 10.498, 24.668], [1.546, 5.549, 20.597], [6.786, 2.441, 24.717], [8.534, 10.54, 22.708], [-0.232, 1.408, 21.01], [3.835, 1.179, 16.677], [8.538, 5.29, 22.707], [-0.214, 2.438, 24.723], [1.636, 9.416, 19.024], [6.984, 2.996, 19.25], [5.143, 9.233, 19.167], [8.536, 6.543, 24.291], [7.786, 3.278, 14.449], [-0.212, 9.126, 23.19], [1.539, 5.289, 22.712], [2.203, 10.588, 16.177], [6.868, 2.24, 15.552], [6.802, 8.075, 19.431], [1.674, 8.747, 16.588], [6.666, 9.305, 15.943], [4.449, 5.415, 16.42], [1.37, 1.629, 19.043], [3.34, 6.618, 20.82], [3.002, 2.877, 17.146], [8.503, 6.934, 19.05], [0.024, 1.894, 16.15], [7.683, 10.991, 15.705], [6.721, 8.32, 14.471], [3.726, 8.961, 13.449], [8.797, 5.992, 16.243], [5.022, 2.123, 15.234], [5.148, 6.769, 19.035], [3.206, 7.953, 17.29], [3.285, 9.38, 21.014], [1.61, 7.977, 14.988]]}, "run_times": ["melt and quench of 2 cells with the learned potential PET-MAD, 64 runs (164 atoms): 2,175 to 7,073 s each on 4 vCPUs (AMD EPYC, Intel Xeon).", "r²SCAN relaxation, 127 runs (164 atoms): 113 to 1,420 s each on 16 vCPUs (AMD EPYC, Intel Xeon).", "HSE06 single point, 4 runs (164 atoms): 481 to 994 s each on 16 vCPUs (AMD EPYC, Intel Xeon)."]}